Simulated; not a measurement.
{"formula": "La3NiAg", "space_group": "C2/m", "property": "optical response and colour of a metal", "method": {"name": "r²SCAN", "program": "dft", "known_error": "In our tests on 21 metals, its reflectance near 633 nm missed the measured one by 4 percentage points in the median, but by 19 to 28 in copper, TiN and AuAl₂, and in an earlier test by 38 in VN."}, "notes": ["The spectrum is that of independent particles, without local fields or spin–orbit coupling. The free electrons' damping isn't calculated, but taken as 0.1 eV. The transitions between bands are smeared by 0.1 eV, and their lifetimes, which would smooth peaks and dips, are left out.", "A reflectance is a flat surface's at normal incidence, and the colour is that of its mirror reflection in daylight. They and ε are means over polarisations. The film is free-standing and has that mean ε, and the sunlight is AM1.5G. The sphere is far smaller than the wavelength, and a value for a range is a mean over photon energy.", "r²SCAN puts the filled d bands of Ag too high, so any transitions from them begin too low, in a true metal by some tenths of an eV. r²SCAN misplaces the f levels of La, so the transitions from or to them are unreliable.", "The lowest plasmon is taken as the first energy at which ε₁ rises through zero with an ε₂ under 2, or under 5 if that zero is sharp. The strongest peak of energy loss can lie far higher. Over 8 eV ε₁ often grazes zero, so the plasmon can be many eV wide, and another zero could have counted. Its energy hasn't been tested against measurement."], "values": {"unscreened_plasma_energy_of_free_electrons_eV": 2.25, "least_unscreened_plasma_energy_over_polarisations_eV": 1.99, "polarisation_of_plasmon_and_onset": "in the direction in which the crystal conducts best", "lowest_plasmon_eV": 10.83, "interband_onset_eV": null, "reflectance_percent": {"450 nm": 53, "550 nm": 57, "633 nm": 62, "650 nm": 62}, "permittivity_at_633_nm": {"ε1": -7.3, "ε2": 20}, "interband_ε2": {"0.5 eV": 97, "0.75 eV": 57, "1 eV": 44, "1.25 eV": 33, "1.5 eV": 26, "2 eV": 19, "3 eV": 11, "5 eV": 5.5}, "plasmonic_quality_−ε1/ε2_at_633_nm": 0.37, "colour_CIELAB": {"L*": 81, "a*": 2, "b*": 4, "C*": 5}, "sunlight_absorbed_by_an_opaque_piece_percent": 38, "daylight_through_a_10_nm_film_percent": 27, "width_of_hyperbolic_range_eV": 0.0, "absorption_of_a_small_sphere_in_water_um2_per_um3": {"400 to 700 nm": 19, "700 to 1350 nm": 4.9}, "mean_interband_ε2_from_800_to_2500_nm": 47}, "structure": {"cell": {"a": 12.104, "b": 5.227, "c": 9.814, "beta": 116.97}, "sites": [["La", "4i", 0.1197, 0, 0.432], ["La", "4i", 0.3497, 0, 0.8335], ["La", "4i", 0.371, 0, 0.215], ["Ni", "4i", 0.3997, 0, 0.5244], ["Ag", "4i", 0.0801, 0, 0.9344]], "relaxed_in": "r²SCAN", "starting_structure": "a calculated one from the Alexandria database"}, "ground_state": {"method": "r²SCAN", "program": "dft", "energy_above_hull_meV_per_atom": 39, "magnetic_order": "none"}, "notes_on_the_results": {"notes": ["The free electrons' plasma energy is 2.25 eV (2.6 at 41° from a, 2.1 along b and 2.0 at 14° from c). The plasmon is given for light polarised in the direction in which the crystal conducts best. With the transitions between bands, the lowest plasmon lies at 10.83 eV, where that polarisation's ε₁ rises through zero and ε₂, with the free electrons' part, is 0.66.", "For light polarised in the direction in which the crystal conducts best, the ε₂ of the transitions between bands is already over 1 at 0.3 eV, the lowest energy that is looked at, so no onset is given. A clear window, in which it stays under 1 just above the plasmon, is looked for only where the plasmon lies under 5 eV.", "The absorption of a small sphere of it in water has no strong, clear peak between 0.5 and 5 eV, but rises to 96 μm² per μm³ by 5 eV. The sphere's plasmon needs ε₁ near −3.5 and a small ε₂.", "From 0.3 eV, the lowest energy that is looked at, to 0.45 eV, ε₁ is negative for one polarisation and positive for another, and that is the widest of several such stretches. But to count as hyperbolic it has to be larger in size than ε₂ in both, and no such range is 0.05 eV wide. Within that stretch it comes nearest at 0.36 eV, where ε is −31 + 169i at 48° from a and 7.4 + 126i at 21° from c.", "The remaining notes are on the crystal's structure and ground state.", "The crystal's relaxation began in space group P-1 with 10 atoms in the primitive cell, and ended within 0.03 Å of the higher symmetry of space group C2/m."]}, "run_times": {"this_property": ["r²SCAN single point with independent-particle optics (10 atoms, 252 k-points, 229 bands, k·p interpolation between the k-points): 5.4 min on 16 vCPUs (Intel Xeon)."]}}